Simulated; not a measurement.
{"formula": "Rb2KGaCl6", "space_group": "P-3m1", "property": "effective masses", "method": {"name": "r²SCAN+rVV10 without spin–orbit coupling or phonons, as the bare bands' conductivity masses, averaged over each edge's carriers at 300 K", "program": "The DFT code and BoltzTraP2 26.3.1", "known_error": "In our tests against HSE06 with spin–orbit coupling, r²SCAN's mean masses were 8% off for the electrons of 12 semiconductors and 13% off for the holes of nine, which were mostly too light."}, "notes": ["A carrier's mass is the harmonic mean over directions.", "The distance to the next band is the least at one k-point, among the states within 0.1 eV of the edge.", "Values are capped at 50 mₑ. A heavier mass is only rough, and the interpolation's noise can make it far too light.", "The remaining notes are on the crystal's structure and ground state.", "The gap of a halide in r²SCAN+rVV10 is typically 25 to 35% too narrow, by our tests."], "caution": "The crystal's structure or ground state is in some doubt; see the notes after the results.", "structure": {"cell": {"a": 7.034, "c": 7.471}, "sites": [["Rb", "2d", "1/3", "2/3", 0.3474], ["K", "1a", 0, 0, 0], ["Ga", "1b", 0, 0, 0.5], ["Cl", "6i", 0.1595, 0.8405, 0.685]], "relaxed_in": "r²SCAN+rVV10", "starting_structure": "a calculated one from the Alexandria database"}, "values": {"electron_mass_mₑ": 0.67, "electron_masses_by_direction_mₑ": {"in the ab plane": 0.57, "along c": 1.0}, "electron_density_of_states_mass_mₑ": 0.67, "effective_density_of_conduction_states_at_300_K_per_cm3": 1.4e+19, "conduction_bottom_at": "Γ", "distance_to_the_next_conduction_band_eV": 1.7, "hole_mass_mₑ": 3.0, "hole_masses_by_direction_mₑ": {"in the ab plane": 2.0, "along c": "over 50"}, "hole_density_of_states_mass_mₑ": 6.1, "effective_density_of_valence_states_at_300_K_per_cm3": 3.8e+20, "valence_top_at": "Γ", "distance_to_the_next_valence_band_eV": 0.03}, "ground_state": {"method": "r²SCAN+rVV10", "program": "dft", "energy_above_hull_meV_per_atom": 54, "magnetic_order": "none"}, "notes_on_the_results": {"notes": ["Holes, whose edge lies at Γ: 2.03 mₑ in the ab plane and 60 along c, with a harmonic mean of 2.99. Their density-of-states mass, with all bands and valleys, is 6.11 mₑ. At the edge's own wavevector, the next band lies 0.13 eV lower. Among the states within 0.1 eV of the edge, that vertical distance falls to about 0.03 eV.", "The remaining notes are on the crystal's structure and ground state.", "Another structure of this formula, one from the Materials Project in space group Fm-3m, lies 9 meV per atom below the crystal."]}, "run_times": {"this_property": ["r²SCAN+rVV10 single point with band energies (10 atoms, 36 k-points, bands at 27 k-points): 21 s on 4 vCPUs (Intel Xeon).", "r²SCAN+rVV10 single point with band energies, 5 runs (10 atoms, 36 k-points): from 3 s (bands at 46 k-points) to 22 s (bands at 255 k-points) on 16 vCPUs, summing to 73 s.", "BoltzTraP2, band interpolation and Boltzmann transport (10 atoms, 6 bands, 463 irreducible k-points): 16 s on 4 vCPUs (AMD EPYC).", "Together these used 22 vCPU-minutes."]}}